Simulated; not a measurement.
{"formula": "SbICl4", "space_group": "P1", "property": "effective masses", "method": {"name": "r²SCAN+rVV10 without spin–orbit coupling or phonons, as the bare bands' conductivity masses, averaged over each edge's carriers at 300 K", "program": "The DFT code and BoltzTraP2 26.3.1", "known_error": "We have no test on crystals of molecules, whose masses depend strongly on the functional, and whose real carriers often hop as small polarons."}, "notes": ["A carrier's mass is the harmonic mean over directions.", "The distance to the next band is the least at one k-point, among the states within 0.1 eV of the edge.", "Values are capped at 50 mₑ. A heavier mass is only rough, and the interpolation's noise can make it far too light.", "Coordinates of k are in the reciprocal axes of the conventional cell."], "caution": "Some of these results are doubtful; see the notes after them.", "values": {"electron_mass_mₑ": 0.31, "electron_masses_by_direction_mₑ": {"along a": 0.11, "at 21° from [111]": 15, "at 5° from [01−1]": 48}, "electron_density_of_states_mass_mₑ": 2.5, "effective_density_of_conduction_states_at_300_K_per_cm3": 1e+20, "conduction_bottom_at": "zone-boundary point k = (0.5, 0, 0)", "distance_to_the_next_conduction_band_eV": 2.93, "hole_mass_mₑ": 0.48, "hole_masses_by_direction_mₑ": {"along a": 0.16, "at 6° from the normal to the ab plane": 25, "normal to the ac plane": "over 50"}, "hole_density_of_states_mass_mₑ": 4.6, "effective_density_of_valence_states_at_300_K_per_cm3": 2.5e+20, "valence_top_at": "zone-boundary point k = (0.5, 0, 0)", "distance_to_the_next_valence_band_eV": 0.38}, "structure": {"cell": {"a": 5.05, "b": 6.043, "c": 7.637, "alpha": 90.65, "beta": 106.31, "gamma": 112.6}, "sites": [["Sb", "1a", 0, 0, 0], ["I", "1a", 0.0776, 0.6175, 0.5438], ["Cl", "1a", 0.2932, 0.179, 0.3058], ["Cl", "1a", 0.5743, 0.7299, 0.0747], ["Cl", "1a", 0.6018, 0.753, 0.5714], ["Cl", "1a", 0.7838, 0.2883, 0.9305]], "relaxed_in": "r²SCAN+rVV10", "starting_structure": "a calculated one from the Alexandria database"}, "ground_state": {"method": "r²SCAN+rVV10", "program": "dft", "energy_above_hull_meV_per_atom": 95, "magnetic_order": "none"}, "notes_on_the_results": {"notes": ["Holes, whose edge lies at the zone-boundary point k = (0.5, 0, 0): 0.16 mₑ along a, 25.1 at 6° from the normal to the ab plane and 83 normal to the ac plane, with a harmonic mean of 0.48. Their density-of-states mass, with all bands and valleys, is 4.61 mₑ. At the edge's own wavevector, the next band lies 0.60 eV lower. Among the states within 0.1 eV of the edge, that vertical distance falls to about 0.38 eV.", "The gap of these bands, 1.04 eV, is well under HSE06's with spin–orbit coupling, 1.74, so a light band's mass is probably too light.", "The remaining notes are on the crystal's structure and ground state.", "The crystal's relaxation moved far from the starting structure.", "In our tests on crystals of molecules, so narrow a gap in r²SCAN+rVV10 was typically 25 to 40% narrower than HSE06's, which may itself be too narrow."]}, "run_times": {"this_property": ["r²SCAN+rVV10 single point with band energies, 5 runs (6 atoms, 48 k-points): from 8 s (bands at 266 k-points) to 18 s (bands at 320 k-points) on 16 vCPUs (Intel Xeon), summing to 61 s.", "BoltzTraP2, band interpolation and Boltzmann transport (6 atoms, 3 bands, 669 irreducible k-points): 11 s on 4 vCPUs (AMD EPYC).", "Together these used 17 vCPU-minutes."]}}